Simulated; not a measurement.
{"formula": "Ag2FeSiS4", "space_group": "Pc", "property": "phonon spectrum", "method": {"name": "harmonic phonons by finite displacements in r²SCAN", "program": "The DFT code for the forces and phonopy 4.13 for the dynamical matrices, with our own scripts for the force constants, their interpolation and the sums", "known_error": "In our tests of r²SCAN on magnetic insulators, mostly with a U, the highest optical frequency at Γ, without any longitudinal shift, was typically 1% from the measured one and at worst 35% (17 crystals), and the entropy, which lacks the spins' part, up to 22% too low (4). Those tests had phonopy's usual interpolation, and not this one, which hasn't been tested against measurement. It's least sure for the softest sound waves, which it can make too stiff or too soft, and so for the displacements, above all in layers, chains or molecules."}, "notes": ["The force constants are from frozen waves at 8 distinct wavevectors, on a superlattice that is at least 12 Å across.", "The LO–TO splitting is from Born charges and ε∞ found by perturbation theory with PBEsol+U, on the crystal as relaxed in PBEsol+U, with a U of 3.5 eV on Fe, so the longitudinal modes and the highest frequency are less sure than the rest.", "The optical frequencies at Γ are without the shift of the longitudinal modes.", "The sums over the modes are given whether or not the crystal survives to each temperature, and leave out anharmonicity, thermal expansion and the spins' part.", "An instability between the calculated wavevectors could be missed, as could a weak one to a uniform strain.", "The Debye temperature is that of a Debye spectrum with the same mean frequency, and can lie far from the usual one, which rests on the sound waves.", "Wavevectors q are in the reciprocal axes of the conventional cell.", "The remaining notes are on the crystal's structure and ground state.", "r²SCAN can choose the wrong magnetic order, or give one to a crystal that really has none."], "caution": "The crystal's structure or ground state is in some doubt; see the notes after the results.", "values": {"has_imaginary_modes": false, "highest_frequency_cm-1": 523, "optical_frequencies_at_gamma_cm-1": [35, 37, 40, 42, 50, 50, 62, 63, 66, 86, 92, 98, 108, 109, 124, 159, 163, 181, 193, 195, 200, 204, 211, 225, 230, 239, 240, 252, 254, 268, 269, 297, 306, 311, 311, 322, 329, 385, 386, 483, 486, 494, 495, 500, 510], "highest_longitudinal_frequency_at_gamma_cm-1": 521, "frequencies_at_zone_boundary_cm-1": {"q = (0, 0, 1/2)": [30, 30, 38, 38, 42, 42, 53, 53, 66, 66, 69, 69, 94, 94, 102, 102, 111, 111, 164, 164, 184, 184, 197, 197, 208, 208, 228, 228, 241, 241, 254, 254, 268, 268, 300, 300, 312, 312, 331, 331, 384, 384, 484, 484, 492, 492, 520, 520], "q = (0, 1/2, 0)": [32, 35, 36, 37, 43, 45, 47, 51, 52, 58, 62, 67, 95, 101, 105, 106, 120, 122, 158, 170, 173, 183, 196, 200, 207, 207, 221, 226, 236, 237, 251, 257, 270, 277, 298, 304, 310, 316, 323, 326, 386, 387, 487, 487, 494, 497, 511, 523], "q = (0, 1/2, 1/2)": [34, 34, 43, 43, 45, 45, 49, 49, 60, 60, 68, 68, 97, 97, 107, 107, 127, 127, 163, 163, 178, 178, 198, 198, 208, 208, 223, 223, 238, 238, 254, 254, 270, 270, 302, 302, 312, 312, 326, 326, 385, 385, 486, 486, 493, 493, 519, 519], "q = (1/2, 0, 1/2)": [34, 34, 38, 38, 41, 41, 49, 49, 55, 55, 63, 63, 94, 94, 100, 100, 126, 126, 165, 165, 190, 190, 193, 193, 208, 208, 229, 229, 237, 237, 252, 252, 277, 277, 303, 303, 312, 312, 320, 320, 389, 389, 490, 490, 499, 499, 513, 513], "q = (1/2, 0, 0)": [35, 35, 42, 43, 45, 48, 50, 52, 56, 59, 66, 70, 96, 99, 101, 106, 126, 129, 163, 168, 187, 188, 191, 197, 198, 213, 224, 228, 239, 244, 250, 251, 275, 275, 297, 306, 310, 314, 318, 329, 387, 388, 486, 486, 493, 504, 510, 520], "q = (1/2, 1/2, 1/2)": [37, 37, 39, 39, 45, 45, 49, 49, 58, 58, 64, 64, 97, 97, 107, 107, 135, 135, 169, 169, 183, 183, 191, 191, 207, 207, 223, 223, 236, 236, 249, 249, 284, 284, 300, 300, 312, 312, 319, 319, 389, 389, 494, 494, 499, 499, 511, 511], "q = (1/2, 1/2, 0)": [37, 38, 41, 44, 46, 48, 53, 54, 58, 62, 66, 69, 98, 100, 106, 108, 134, 136, 166, 169, 180, 182, 195, 196, 208, 210, 220, 225, 238, 240, 248, 249, 283, 286, 289, 299, 312, 313, 314, 329, 388, 388, 489, 495, 498, 500, 509, 516]}, "dispersion_cm-1": {"(ζ, 0, 0)": {"ζ = 0": [0, 0, 0, 35, 37, 40, 42, 50, 51, 62, 63, 66, 86, 92, 98, 109, 109, 124, 159, 164, 181, 193, 199, 201, 204, 211, 225, 231, 239, 240, 252, 254, 268, 270, 297, 308, 311, 311, 328, 329, 385, 386, 484, 494, 495, 500, 510, 513], "ζ = 1/4*": [26, 34, 38, 38, 44, 46, 50, 52, 59, 61, 63, 64, 92, 96, 102, 103, 109, 124, 163, 167, 184, 192, 194, 198, 200, 212, 226, 229, 239, 242, 252, 253, 273, 273, 292, 307, 312, 312, 323, 329, 387, 387, 485, 489, 497, 499, 511, 515], "ζ = 1/2": [35, 35, 42, 43, 45, 48, 50, 52, 56, 59, 66, 70, 96, 99, 101, 106, 126, 129, 163, 168, 187, 188, 191, 197, 198, 213, 224, 228, 239, 244, 250, 251, 275, 275, 297, 306, 310, 314, 318, 329, 387, 388, 486, 486, 493, 504, 510, 520]}, "(0, ζ, 0)": {"ζ = 0": [0, 0, 0, 35, 37, 40, 42, 51, 51, 62, 63, 66, 86, 92, 98, 108, 109, 124, 159, 163, 187, 193, 195, 200, 204, 213, 226, 230, 239, 240, 254, 254, 269, 269, 298, 306, 311, 312, 322, 332, 385, 386, 483, 486, 495, 500, 508, 520], "ζ = 1/4*": [22, 24, 35, 37, 40, 45, 48, 50, 51, 60, 63, 66, 91, 96, 102, 106, 108, 125, 157, 168, 181, 188, 195, 199, 204, 211, 224, 230, 237, 239, 251, 257, 269, 274, 297, 306, 309, 314, 322, 329, 385, 387, 486, 486, 496, 498, 509, 521], "ζ = 1/2": [32, 35, 36, 37, 43, 45, 47, 51, 52, 58, 62, 67, 95, 101, 105, 106, 120, 122, 158, 170, 173, 183, 196, 200, 207, 207, 221, 226, 236, 237, 251, 257, 270, 277, 298, 304, 310, 316, 323, 326, 386, 387, 487, 487, 494, 497, 511, 523]}, "(0, 0, ζ)": {"ζ = 0": [0, 0, 0, 35, 37, 40, 42, 50, 51, 62, 63, 66, 86, 92, 98, 108, 109, 124, 159, 169, 181, 193, 195, 200, 204, 211, 225, 231, 239, 240, 252, 254, 268, 269, 297, 306, 311, 312, 329, 329, 385, 386, 484, 487, 494, 500, 510, 519], "ζ = 1/4*": [19, 22, 36, 38, 42, 45, 45, 50, 53, 63, 65, 67, 88, 92, 100, 108, 108, 120, 161, 167, 181, 190, 196, 201, 203, 211, 226, 230, 240, 241, 253, 254, 268, 269, 297, 304, 311, 312, 329, 330, 385, 385, 483, 488, 490, 498, 514, 520], "ζ = 1/2": [30, 30, 38, 38, 42, 42, 53, 53, 66, 66, 69, 69, 94, 94, 102, 102, 111, 111, 164, 164, 184, 184, 197, 197, 208, 208, 228, 228, 241, 241, 254, 254, 268, 268, 300, 300, 312, 312, 331, 331, 384, 384, 484, 484, 492, 492, 520, 520]}}, "density_of_states": {"bin_width_cm-1": 40, "percent_of_modes": [6, 19, 10, 3, 12, 12, 9, 10, 3, 4, 0, 0, 12, 0]}, "mean_frequency_cm-1": 216, "mean_frequency_by_element_cm-1": {"Ag": 69, "Fe": 168, "Si": 378, "S": 261}, "debye_temperature_of_the_mean_frequency_K": 414, "widest_gap_cm-1": 94, "branch_groups": [{"branches": 12, "range_cm-1": [0, 71], "kinetic_energy_percent": {"Ag": 82, "S": 12}}, {"branches": 6, "range_cm-1": [86, 136], "kinetic_energy_percent": {"Fe": 49, "S": 26, "Ag": 18}}, {"branches": 8, "range_cm-1": [157, 213], "kinetic_energy_percent": {"S": 67, "Si": 14}}, {"branches": 6, "range_cm-1": [220, 257], "kinetic_energy_percent": {"S": 84}}, {"branches": 8, "range_cm-1": [267, 332], "kinetic_energy_percent": {"S": 79, "Fe": 17}}, {"branches": 2, "range_cm-1": [384, 389], "kinetic_energy_percent": {"S": 97}}, {"branches": 6, "range_cm-1": [483, 523], "kinetic_energy_percent": {"Si": 62, "S": 38}}], "zero_point_energy_meV_per_atom": 40.2, "vibrational_free_energy_meV_per_atom": {"50 K": 39, "100 K": 34, "200 K": 15, "298 K": -15, "600 K": -145, "1000 K": -377}, "vibrational_entropy_J_per_K_mol_atoms": {"50 K": 5.6, "100 K": 12.8, "200 K": 24.4, "298 K": 32.8, "600 K": 49.1, "1000 K": 61.6}, "isochoric_heat_capacity_J_per_K_mol_atoms": {"50 K": 7.6, "100 K": 13.4, "200 K": 19.7, "298 K": 22.2, "600 K": 24.2, "1000 K": 24.7}, "isochoric_specific_heat_at_298_K_J_per_g_K": 0.414, "mean_on_site_force_constant_N_per_m": {"Ag": 45, "Fe": 121, "Si": 280, "S": 153}, "rms_displacement_along_one_axis_at_298_K_Å": {"Ag": 0.167, "Fe": 0.116, "Si": 0.099, "S": 0.116}, "rms_displacement_along_one_axis_at_0_K_Å": {"Ag": 0.055, "Fe": 0.05, "Si": 0.049, "S": 0.053}, "rms_displacement_by_axis_at_298_K_Å": {"Ag": {"a": 0.151, "b": 0.179, "c": 0.164}, "Fe": {"a": 0.115, "b": 0.114, "c": 0.121}, "Si": {"a": 0.097, "b": 0.1, "c": 0.098}, "S": {"a": 0.112, "b": 0.12, "c": 0.113}}}, "structure": {"cell": {"a": 6.437, "b": 6.606, "c": 10.09, "beta": 129.03}, "sites": [["Ag", "2a", 0, 0.1491, 0], ["Ag", "2a", 0.2367, 0.3215, 0.7456], ["Fe", "2a", 0.7462, 0.3177, 0.2402], ["Si", "2a", 0.5014, 0.1857, 0.4941], ["S", "2a", 0.153, 0.1982, 0.4773], ["S", "2a", 0.4119, 0.3169, 0.2699], ["S", "2a", 0.6131, 0.1238, 0.0068], ["S", "2a", 0.8217, 0.3407, 0.7207]], "relaxed_in": "r²SCAN", "starting_structure": "a calculated one from the Materials Project"}, "ground_state": {"method": "r²SCAN", "program": "dft", "energy_above_hull_meV_per_atom": 6, "magnetic_order": "antiferromagnetic"}, "notes_on_the_results": {"notes": ["For the interpolation, each force constant, apart from the dipoles' part, which is summed by Ewald's method, is shared among its pair's periodic images, with weights that fall as the seventh power of their distance, and the shares are then adjusted to meet Born and Huang's conditions of rotational invariance and zero stress. That leaves the modes at the superlattice's own wavevectors as they were calculated.", "The zone's boundary is listed only where a wave doubles the cell. The softest mode there has 74% of its kinetic energy on Ag and 17% on S. Ag moves furthest.", "The forces are those of its calculated antiferromagnetic order at 0 K.", "The dispersion's lines are in the reciprocal axes of the conventional cell, and run from Γ up to the wave that doubles the primitive cell. A point with * is interpolated, which is least sure for the lowest branches, and can make a real mode imaginary, or an imaginary one real. At ζ = 0 the longitudinal modes have their shift for that direction.", "The remaining notes are on the crystal's structure and ground state.", "Without a U, the gap in r²SCAN of a compound with moments on an open d shell can be several times too narrow."]}, "run_times": {"this_property": ["r²SCAN single point, 217 runs (spin-polarised): from 65 s (32 atoms, 96 k-points) to 7.7 min (64 atoms, 48 k-points) on 16 vCPUs (AMD EPYC), summing to 13 h.", "PBEsol+U single point, 2 runs (32 atoms, 18 k-points, spin-polarised): 94 s to 2.2 min each on 4 vCPUs (AMD EPYC).", "PBEsol+U single point (32 atoms, 60 k-points, spin-polarised): 47 s on 16 vCPUs (AMD EPYC).", "PBEsol+U search for the lowest filling of the orbitals (32 atoms, 9 k-points, spin-polarised, light settings): 5.8 min on 4 vCPUs (AMD EPYC).", "PBEsol+U relaxation (32 atoms, 18 k-points, spin-polarised, 5 steps): 47 s on 16 vCPUs (AMD EPYC).", "PBEsol+U single point with band energies, 2 runs (32 atoms, 60 k-points, spin-polarised): 90 s (bands at 55 k-points) and 2.3 min (bands at 31 k-points) on 16 vCPUs (AMD EPYC).", "PBEsol+U DFPT permittivity and Born charges with their ground state (32 atoms, 24 k-points, 192-point k-mesh for the field's response in a reduced basis, spin-polarised): 21 min on 32 vCPUs (Intel Xeon).", "phonopy, phonon spectrum and thermal properties from given force constants (16 atoms): 7 s on 4 vCPUs (Intel Xeon).", "phonopy, phonon spectrum and thermal properties from given force constants (16 atoms): 24 s on 1 vCPU (Intel Xeon).", "phonopy, phonon density of states from given force constants (16 atoms): 6 s on 1 vCPU (Intel Xeon).", "phonopy, phonon dispersion from given force constants (16 atoms): 1 s on 1 vCPU (Intel Xeon).", "Together these used 224 vCPU-hours."]}}